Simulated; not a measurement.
{"formula": "C20H8Br2O2", "space_group": "P2_1/c", "property": "relaxed structure and formation energy", "method": {"name": "r²SCAN+rVV10", "program": "dft", "known_error": "On molecular and organic crystals with hydrogen in our tests, none with a Hubbard U, it put 14 formation energies 0.1 eV per atom below their measured enthalpies, and made volumes 5% too small, on average. Its competing phases and elements may have used any of our builds. Put on one zero, their energies agreed within 0.13 meV per atom in nine of ten, but about one magnetic run in fifty ended in another state."}, "notes": ["The hull is built from a list of measured and predicted phases of these elements, in the same method. Most of those were relaxed by a learned potential and then loosely by DFT, which in a few left the potential's cell as it was.", "The formation energy leaves out zero-point energy, which matters with so much hydrogen.", "The cohesive energy is relative to free atoms, and not to free molecules.", "An organic compound can lie far above the hull and still keep, since its bonds change only over high barriers.", "The groups are judged by their atoms' distances, and leave out bonds to metals.", "A label such as C1 counts that element's sites, in the structure's order.", "The formation energy is relative to graphite, H₂ molecules, O₂ molecules and solid Br₂.", "Our list of phases has no other structure of this formula, so none was compared."], "caution": "Some of these results are doubtful; see the notes after them.", "values": {"formation_energy_eV_per_atom": -0.024, "energy_above_hull_meV_per_atom": 255, "cohesive_energy_eV_per_atom": 5.7, "band_gap_eV": 1.19, "gap_is_direct": true, "least_direct_gap_eV": 1.19, "density_g_per_cm3": 2.07, "volume_Å3_per_atom": 11.02, "magnetic_order": "none", "covalent_groups_of_non_metals_per_formula_unit": {"C20H8Br2O2": 1}, "dimensions_of_bonding": 0, "is_polar": false, "nearest_neighbours_Å": {"C–H": 1.08, "C–O": 1.22, "C–C": 1.38, "C–Br": 1.9}, "neighbours": {"C1, C2, C4 and C7": "3 C at 1.38 to 1.49 Å", "C3": "1 O at 1.22 Å and 2 C at 1.49 Å", "C5, C6, C9 and C10": "1 H at 1.08 to 1.09 Å and 2 C at 1.38 to 1.40 Å (C–C–C 116 to 120°)", "C8": "2 C at 1.39 Å (122° apart) and 1 Br at 1.90 Å", "H1, H2, H3 and H4": "1 C at 1.08 to 1.09 Å", "O": "1 C at 1.22 Å", "Br": "1 C at 1.90 Å"}, "lowest_mixture_of_other_formulas": [{"formula": "C", "share_of_atoms": 0.609}, {"formula": "(H3O)Br", "space_group": "R3m", "share_of_atoms": 0.312, "formation_energy_eV_per_atom": -0.827, "structure_is_from": "the Materials Project"}, {"formula": "CH4", "space_group": "I-43m", "share_of_atoms": 0.078, "formation_energy_eV_per_atom": -0.258, "structure_is_from": "the Materials Project"}], "energy_above_that_mixture_meV_per_atom": 255}, "measured": ["Measured at 300 K: a = 3.883 Å, b = 13.588 Å, c = 14.131 Å and β = 95.03° (Ozdemir et al., RSC Adv., 2015; COD 7223481). The relaxed volume is 5.0% smaller. In the measured cell, the relaxed fractional coordinates put every atom but H within 0.09 Å of its measured place, and every H within 0.22 Å. A measured place of H is often rough, above all where it was found with X-rays, which hardly see H and put it too near the atom that it is bonded to.", "Measured: volume 11.60 Å³/atom (300 K, diffraction)."], "structure": {"cell": {"a": 3.793, "b": 13.48, "c": 13.886, "beta": 96.49}, "sites": [["C", "4e", 0.0537, 0.093, 0.4665], ["C", "4e", 0.0547, 0.7487, 0.4692], ["C", "4e", 0.0877, 0.2016, 0.4479], ["C", "4e", 0.0816, 0.5804, 0.9439], ["C", "4e", 0.0979, 0.6487, 0.4529], ["C", "4e", 0.1371, 0.0143, 0.4088], ["C", "4e", 0.1472, 0.6787, 0.9039], ["C", "4e", 0.2374, 0.6223, 0.3679], ["C", "4e", 0.2777, 0.7068, 0.8188], ["C", "4e", 0.3239, 0.6922, 0.301], ["H", "4e", 0.0281, 0.5939, 0.5045], ["H", "4e", 0.2417, 0.0268, 0.3402], ["H", "4e", 0.3459, 0.6528, 0.7662], ["H", "4e", 0.434, 0.6698, 0.2357], ["O", "4e", 0.2136, 0.2399, 0.3802], ["Br", "4e", 0.3167, 0.0144, 0.8451]], "relaxed_in": "r²SCAN+rVV10", "before_relaxation": {"source": "a measured one from the Crystallography Open Database", "space_group": "P2_1/c", "cell": {"a": 3.883, "b": 13.588, "c": 14.131, "beta": 95.03}, "sites": [["C", "4e", 0.0492, 0.0923, 0.4665], ["C", "4e", 0.0657, 0.75, 0.4699], ["C", "4e", 0.0798, 0.2003, 0.4477], ["C", "4e", 0.0863, 0.5795, 0.945], ["C", "4e", 0.106, 0.6513, 0.453], ["C", "4e", 0.1371, 0.014, 0.4109], ["C", "4e", 0.1564, 0.6781, 0.9063], ["C", "4e", 0.2469, 0.6256, 0.3697], ["C", "4e", 0.2885, 0.7058, 0.823], ["C", "4e", 0.335, 0.6946, 0.3056], ["H", "4e", 0.0417, 0.6039, 0.4955], ["H", "4e", 0.2269, 0.024, 0.3527], ["H", "4e", 0.3455, 0.6587, 0.7792], ["H", "4e", 0.4266, 0.6748, 0.25], ["O", "4e", 0.2013, 0.2387, 0.381], ["Br", "4e", 0.3167, 0.0097, 0.8452]]}}, "notes_on_the_results": {"notes": ["DFT reaches this structure both by itself and after a learned potential has taken the relaxation's first steps. No distortion of lower symmetry was looked for, except any that an order of spins or orbitals brings, so the crystal may be unstable against one.", "Its volume ends 5% smaller than in the measured structure from which it began. The calculation leaves out thermal and zero-point expansion.", "The strongest bonds, judged by their lengths, form separate C₂₀H₈O₂Br₂ groups, and the shortest contact between those is H–O at 2.40 Å. Between atoms other than H it is C–O at 3.12 Å.", "No moments survive from a start with parallel spins.", "The band gap is direct, at Γ.", "In our tests on crystals of molecules, so narrow a gap in r²SCAN+rVV10 was typically 25 to 40% narrower than HSE06's, which may itself be too narrow."]}, "run_times": {"relaxation_and_ground_state": ["The learned potential PET-MAD, first guess at the structure, which DFT may not use (64 atoms): 37 s on 4 vCPUs (AMD EPYC).", "r²SCAN+rVV10 single point, 2 runs (64 atoms, 12 k-points, spin-polarised): 14 to 19 s each on 16 vCPUs.", "r²SCAN+rVV10 relaxation, 5 runs (64 atoms): from 9 s (20 k-points, 2 steps) to 42 s (12 k-points, 13 steps) on 16 vCPUs, summing to 1.7 min.", "r²SCAN+rVV10 single point with band energies, 2 runs (64 atoms, 20 k-points): 17 s (bands at 14 k-points) and 52 s (bands at 80 k-points) on 16 vCPUs (Intel Xeon).", "Together these used 57 vCPU-minutes."]}}